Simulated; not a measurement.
{"formula": "PrPS4", "space_group": "I4_1/acd", "property": "lattice thermal conductivity", "of": {"temperature_K": 300}, "method": {"name": "the phonons' Boltzmann equation with three-phonon, four-phonon and isotope scattering, and wave-like tunnelling between branches, on forces from r²SCAN", "program": "Our DFT code, phono3py 4.13 and FourPhonon 1.3, with our own scripts for the force constants", "known_error": "In our test of r²SCAN near 300 K on 44 crystals that are bonded in three dimensions, it lay typically 13% above single crystals' measured values and 50% above polycrystals', and one in ten was off by a factor of 2."}, "notes": ["The conductivity is a mean over directions, for the perfect lattice as it is at 0 K, whether or not that survives to this temperature.", "The force constants were fitted to the forces in 30 randomly displaced supercells, with Born charges found by perturbation theory in our DFT code with r²SCAN.", "The strongest bonds set the cubic forces' share, which says little of a loosely held atom.", "The carriers' medians are weighted by the heat that each mode carries, and that of the free path needn't be the product of the other two. These medians follow whichever modes still carry the heat, so more scattering can raise them.", "Branches are counted from the lowest at each wavevector.", "The phonons' mesh has 150 wavevectors, and a listed mode's share of the heat is that of all its equivalent wavevectors together. The modes nearest Γ also stand for the longer waves that the mesh misses, so their shares, and those of the lowest frequencies, depend on the mesh.", "Tunnelling between branches is in the conductivity, and is left out of the shares of the heat and of the medians.", "The 4f levels of Pr, which scatter phonons and hold heat in a real crystal, are left out.", "An element's sites are numbered in the order in which the structure lists them.", "Wavevectors q are in the reciprocal axes of the conventional cell.", "Our tests of these vibrations against measurement had no crystal with a partly filled 4f shell in the core.", "The remaining notes are on the crystal's structure and ground state.", "Pr is calculated as trivalent, with its 4f electrons held in the core, so their moment and levels are left out. Its PAW file is pslibrary's, regenerated with an added f projector that was set by agreement with VASP.", "The gap in r²SCAN is usually too narrow, but the 4f levels that are left out, above all Pr's and Tb's, can really lie inside a wide gap, and make the real one narrower still."], "caution": "The crystal's structure or ground state is in some doubt; see the notes after the results.", "structure": {"origin_choice": 2, "cell": {"a": 11.015, "c": 19.542}, "sites": [["Pr", "8a", 0, 0.25, 0.375], ["Pr", "8b", 0, 0.25, 0.125], ["P", "16e", 0.0374, 0, 0.25], ["S", "32g", 0.0671, 0.0017, 0.8362], ["S", "32g", 0.0936, 0.1131, 0.0017]], "relaxed_in": "r²SCAN", "starting_structure": "a measured one from the Crystallography Open Database"}, "values": {"conductivity_W_per_m_K": 2.2, "conductivity_by_axis_W_per_m_K": {"a": 2.2, "b": 2.2, "c": 2.3}, "isotopically_pure_conductivity_W_per_m_K": 2.2, "conductivity_in_100_nm_grains_W_per_m_K": 1.3, "frequency_below_which_heat_is_carried_in_100_nm_grains_cm-1": {"50%": 36, "90%": 78}, "percent_of_heat_by_the_lowest_three_branches_in_100_nm_grains": 65, "lattice_thermal_diffusivity_mm2_per_s": 1.5, "isochoric_heat_capacity_MJ_per_m3_K": 1.45, "heat_carriers": {"median_free_path_nm": 74, "median_speed_km_per_s": 2.3, "median_lifetime_ps": 32, "percent_of_heat_capacity_that_carries_half_the_heat": 0.33}, "frequency_below_which_heat_is_carried_cm-1": {"50%": 31, "90%": 62}, "percent_of_heat_by_frequency_cm-1": {"0 to 20": 23, "20 to 30": 26, "30 to 40": 23, "40 to 50": 10, "50 to 60": 7, "60 to 70": 4, "70 to 80": 2, "80 to 90": 1, "over 90": 4}, "percent_of_heat_by_branch": {"1": 26, "2": 26, "3": 27, "4": 3, "5": 3, "6": 1, "7 to 144": 14}, "modes_that_carry_the_most_heat": [{"branch": 3, "at": "q = (1/5, 0, 1/3)", "equivalent_wavevectors": 8, "frequency_cm-1": 36, "speed_km_per_s": 3.8, "lifetime_ps": 33, "percent_of_heat": 6.9}, {"branch": 1, "at": "q = (1/5, 0, 0)", "equivalent_wavevectors": 4, "frequency_cm-1": 13, "speed_km_per_s": 2.1, "lifetime_ps": 150, "percent_of_heat": 6.0}, {"branch": 3, "at": "q = (1/5, 0, 0)", "equivalent_wavevectors": 4, "frequency_cm-1": 25, "speed_km_per_s": 4.0, "lifetime_ps": 41, "percent_of_heat": 5.8}, {"branch": 2, "at": "q = (1/5, 0, 0)", "equivalent_wavevectors": 4, "frequency_cm-1": 15, "speed_km_per_s": 2.5, "lifetime_ps": 100, "percent_of_heat": 5.5}, {"branch": 3, "at": "q = (0, 0, 1/3)", "equivalent_wavevectors": 2, "frequency_cm-1": 28, "speed_km_per_s": 4.9, "lifetime_ps": 47, "percent_of_heat": 4.5}, {"branch": 1, "at": "q = (1/5, 0, 1/3)", "equivalent_wavevectors": 8, "frequency_cm-1": 19, "speed_km_per_s": 2.2, "lifetime_ps": 65, "percent_of_heat": 4.5}, {"branch": 3, "at": "q = (1/5, 1/5, 0)", "equivalent_wavevectors": 4, "frequency_cm-1": 35, "speed_km_per_s": 3.8, "lifetime_ps": 37, "percent_of_heat": 4.0}, {"branch": 2, "at": "q = (1/5, 0, 1/3)", "equivalent_wavevectors": 8, "frequency_cm-1": 21, "speed_km_per_s": 2.4, "lifetime_ps": 43, "percent_of_heat": 3.6}], "heat_capacity_weighted_anharmonic_linewidth_percent_of_frequency": 2.3, "cubic_forces_at_classical_thermal_displacements_percent_of_harmonic": 17, "four_phonon_percent_of_heat_carrying_phonons_scattering": 7, "tunnelling_percent_of_conductivity": 11}, "ground_state": {"method": "r²SCAN", "program": "our DFT code", "energy_above_hull_meV_per_atom": 0, "magnetic_order_without_4f_moments": "none"}, "notes_on_the_results": {"notes": ["The conductivity would be 7% higher without four-phonon scattering, and unchanged in the relaxation-time approximation.", "Our own correction for the longest sound waves, which phono3py's mesh samples poorly, gives 19% of the conductivity.", "The grains' walls are taken to scatter every phonon. The conductivity in grains includes 0.24 W/(m K) of tunnelling, which was calculated again with the walls' scattering added to the modes' widths.", "Tunnelling isn't calculated again for the mean values without four-phonon scattering and with one isotope of each element, but is held at 0.23 W/(m K).", "By the fitted force constants, the lowest optical mode at Γ is 48 cm⁻¹, moving the atoms mostly perpendicular to c, with 65% of its kinetic energy on Pr (43% on Pr2 and 22% on Pr1) and 29% on S (16% on S1 and 13% on S2); and the lowest mode of the waves that double the cell, at the zone-boundary point q = (0, 0, 1), is 30 cm⁻¹, moving the atoms mostly perpendicular to c, with 57% of its kinetic energy on Pr (30% on Pr1 and 26% on Pr2) and 37% on S (23% on S2 and 14% on S1). Under 40 cm⁻¹ the fit can be off by tens of cm⁻¹, and can hide a weak instability. A mode can be low because its atoms are heavy, so these shares needn't show which atom is held most loosely.", "A separate calculation of its harmonic spectrum, by frozen waves, found no imaginary mode at its own wavevectors.", "The remaining notes are on the crystal's structure and ground state.", "Learned potentials relaxed some other structures of this formula and put them higher, and DFT didn't calculate them, so one may still be lower."]}, "run_times": {"this_property": ["Drawing of randomly displaced supercells: 4 s on 4 vCPUs (Intel Xeon).", "Our DFT code, r²SCAN single point, 34 runs: from 15 s (144 atoms, 2 k-points) to 1.9 min (240 atoms, 4 k-points) on 16 vCPUs (AMD EPYC), summing to 29 min.", "Our DFT code, r²SCAN DFPT permittivity and Born charges with their ground state (48 atoms, 16 k-points, 16-point k-mesh for the field's response in a reduced basis): 8.9 min on 16 vCPUs (AMD EPYC).", "phono3py and FourPhonon, phonon Boltzmann transport with three-phonon scattering and randomly sampled four-phonon processes, after a fit of force constants to given forces (48 atoms, 150 three-phonon q-points): 12 min on 16 vCPUs (AMD EPYC).", "Together these used 13 vCPU-hours."]}}